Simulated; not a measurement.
{"formula": "C5H6N2S", "space_group": "C2/c", "property": "spin–orbit splittings at the band edges", "method": {"name": "r²SCAN with spin–orbit coupling", "program": "dft", "known_error": "In our tests on 11 semiconductors with no atom heavier than tellurium, r²SCAN's split-off energies were typically 5% under the measured ones (in Carrier and Wei, arXiv:cond-mat/0403409), while its gaps are usually too narrow, and its spin splittings have had only one test against measurement (Sakano et al., arXiv:1205.3005)."}, "notes": ["The bands, and so the gap, were made self-consistent with spin–orbit coupling, with no atom moved.", "The crystal has an inversion, which with time reversal keeps every level twofold, so no band's spins are split.", "Coordinates of k are in the reciprocal axes of the conventional cell.", "The remaining notes are on the crystal's structure and ground state.", "In a crystal of molecules, the gap in r²SCAN+rVV10 was typically 35 to 45% narrower than by G₀W₀ in our tests."], "values": {"r²SCAN_gap_without_the_coupling_eV": 2.86, "r²SCAN_gap_with_the_coupling_eV": 2.85, "valence_top_at": "Γ", "conduction_bottom_at": "near k = (0, 0.17, 0)", "valence_spin_splitting_meV": 0, "valence_spin_splitting_coefficient_α_eV_Å": 0, "conduction_spin_splitting_meV": 0, "conduction_spin_splitting_coefficient_α_eV_Å": 0}, "structure": {"cell": {"a": 16.227, "b": 7.289, "c": 9.614, "beta": 100.71}, "sites": [["C", "8f", 0.0238, 0.2159, 0.4392], ["C", "8f", 0.0868, 0.1148, 0.3952], ["C", "8f", 0.1342, 0.2202, 0.6162], ["C", "8f", 0.1563, 0.1172, 0.506], ["C", "8f", 0.1799, 0.2624, 0.7549], ["H", "8f", 0.0182, 0.3468, 0.6316], ["H", "8f", 0.0394, 0.2466, 0.1133], ["H", "8f", 0.0824, 0.0452, 0.295], ["H", "8f", 0.2164, 0.0524, 0.5072], ["H", "8f", 0.2103, 0.287, 0.1088], ["H", "8f", 0.2141, 0.3725, 0.279], ["N", "8f", 0.0531, 0.2787, 0.5709], ["N", "8f", 0.2416, 0.2978, 0.2105], ["S", "8f", 0.1359, 0.3884, 0.871]], "relaxed_in": "r²SCAN+rVV10", "starting_structure": "a measured one from the Crystallography Open Database"}, "ground_state": {"method": "r²SCAN+rVV10", "program": "dft", "energy_above_hull_meV_per_atom": 157, "magnetic_order": "none"}, "notes_on_the_results": {"notes": ["Without the coupling, neither edge is a threefold level that lies clear of the other bands, so no split-off energy is given.", "The remaining notes are on the crystal's structure and ground state.", "Its volume ends 6% smaller than in the measured structure from which it began. The calculation leaves out thermal and zero-point expansion."]}, "run_times": {"this_property": ["r²SCAN single point, 2 runs (56 atoms): 9 s (24 k-points) and 9 s (72 k-points) on 16 vCPUs.", "r²SCAN single point with band energies, 3 runs (56 atoms, 24 k-points): from 13 s to 26 s (both of those: bands at 30 k-points) on 16 vCPUs, summing to 65 s.", "r²SCAN+SOC single point with band energies (56 atoms, 24 k-points, with a search for the band edges over many further k-points): 39 s on 16 vCPUs (Intel Xeon).", "Together these used 33 vCPU-minutes."]}}